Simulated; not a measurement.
{"formula": "C16H17NO2S", "space_group": "P-1", "property": "electric field gradients and quadrupole couplings", "method": {"name": "r²SCAN+rVV10", "program": "dft", "known_error": "In our tests on 74 crystals, 83 quadrupole couplings of various elements lay typically 10% from the measured ones, and within 25% four times in five, though small ones can be far off."}, "notes": ["The gradients are for atoms at rest. Vzz is the tensor's principal value of largest size. A coupling is the size of eQVzz/h, for the isotope's tabulated quadrupole moment Q (Stone, IAEA, INDC(NDS)-0833, 2021). A site's number counts its element's sites in the structure's order.", "Our tests had no ²H, and no ¹⁴N in a molecule. Where water or a CH₃, NH₃ or NH₄ group turns, a measured coupling is an average, and can be far smaller.", "The remaining notes are on the crystal's structure and ground state.", "In a crystal of molecules, the gap in r²SCAN+rVV10 was typically 35 to 45% narrower than by G₀W₀ in our tests."], "caution": "Some of these results are doubtful; see the notes after them.", "values": {"sites": {"C1": {"Vzz_1e21_V_per_m2": 2.53, "asymmetry": 0.54}, "C2": {"Vzz_1e21_V_per_m2": 2.89, "asymmetry": 0.08}, "C3": {"Vzz_1e21_V_per_m2": 0.84, "asymmetry": 0.6}, "C4": {"Vzz_1e21_V_per_m2": 0.71, "asymmetry": 0.43}, "C5": {"Vzz_1e21_V_per_m2": 2.98, "asymmetry": 0.38}, "C6": {"Vzz_1e21_V_per_m2": 1.14, "asymmetry": 0.83}, "C7": {"Vzz_1e21_V_per_m2": 3.46, "asymmetry": 0.21}, "C8": {"Vzz_1e21_V_per_m2": 3.12, "asymmetry": 0.32}, "C9": {"Vzz_1e21_V_per_m2": 2.85, "asymmetry": 0.11}, "C10": {"Vzz_1e21_V_per_m2": 2.69, "asymmetry": 0.12}, "C11": {"Vzz_1e21_V_per_m2": 2.75, "asymmetry": 0.1}, "C12": {"Vzz_1e21_V_per_m2": 2.89, "asymmetry": 0.04}, "C13": {"Vzz_1e21_V_per_m2": 3.33, "asymmetry": 0.24}, "C14": {"Vzz_1e21_V_per_m2": 3.01, "asymmetry": 0.19}, "C15": {"Vzz_1e21_V_per_m2": 3.04, "asymmetry": 0.1}, "C16": {"Vzz_1e21_V_per_m2": -2.11, "asymmetry": 0.2}, "H1": {"Vzz_1e21_V_per_m2": 2.83, "asymmetry": 0.04, "isotope": "2H", "quadrupole_coupling_size_MHz": 0.196, "highest_NQR_line_MHz": 0.149}, "H2": {"Vzz_1e21_V_per_m2": 2.84, "asymmetry": 0.03, "isotope": "2H", "quadrupole_coupling_size_MHz": 0.196, "highest_NQR_line_MHz": 0.148}, "H3": {"Vzz_1e21_V_per_m2": 2.88, "asymmetry": 0.05, "isotope": "2H", "quadrupole_coupling_size_MHz": 0.199, "highest_NQR_line_MHz": 0.152}, "H4": {"Vzz_1e21_V_per_m2": 2.76, "asymmetry": 0.02, "isotope": "2H", "quadrupole_coupling_size_MHz": 0.191, "highest_NQR_line_MHz": 0.144}, "H5": {"Vzz_1e21_V_per_m2": 2.77, "asymmetry": 0.02, "isotope": "2H", "quadrupole_coupling_size_MHz": 0.192, "highest_NQR_line_MHz": 0.145}, "H6": {"Vzz_1e21_V_per_m2": 2.73, "asymmetry": 0.02, "isotope": "2H", "quadrupole_coupling_size_MHz": 0.188, "highest_NQR_line_MHz": 0.142}, "H7": {"Vzz_1e21_V_per_m2": 2.75, "asymmetry": 0.05, "isotope": "2H", "quadrupole_coupling_size_MHz": 0.19, "highest_NQR_line_MHz": 0.144}, "H8": {"Vzz_1e21_V_per_m2": 2.81, "asymmetry": 0.07, "isotope": "2H", "quadrupole_coupling_size_MHz": 0.194, "highest_NQR_line_MHz": 0.149}, "H9": {"Vzz_1e21_V_per_m2": 2.75, "asymmetry": 0.03, "isotope": "2H", "quadrupole_coupling_size_MHz": 0.19, "highest_NQR_line_MHz": 0.144}, "H10": {"Vzz_1e21_V_per_m2": 2.86, "asymmetry": 0.07, "isotope": "2H", "quadrupole_coupling_size_MHz": 0.198, "highest_NQR_line_MHz": 0.152}, "H11": {"Vzz_1e21_V_per_m2": 2.87, "asymmetry": 0.06, "isotope": "2H", "quadrupole_coupling_size_MHz": 0.198, "highest_NQR_line_MHz": 0.152}, "H12": {"Vzz_1e21_V_per_m2": 2.6, "asymmetry": 0.08, "isotope": "2H", "quadrupole_coupling_size_MHz": 0.18, "highest_NQR_line_MHz": 0.139}, "H13": {"Vzz_1e21_V_per_m2": 3.16, "asymmetry": 0.2, "isotope": "2H", "quadrupole_coupling_size_MHz": 0.218, "highest_NQR_line_MHz": 0.175}, "H14": {"Vzz_1e21_V_per_m2": 2.8, "asymmetry": 0.05, "isotope": "2H", "quadrupole_coupling_size_MHz": 0.193, "highest_NQR_line_MHz": 0.147}, "H15": {"Vzz_1e21_V_per_m2": 2.81, "asymmetry": 0.08, "isotope": "2H", "quadrupole_coupling_size_MHz": 0.194, "highest_NQR_line_MHz": 0.149}, "H16": {"Vzz_1e21_V_per_m2": 2.85, "asymmetry": 0.05, "isotope": "2H", "quadrupole_coupling_size_MHz": 0.197, "highest_NQR_line_MHz": 0.15}, "H17": {"Vzz_1e21_V_per_m2": 2.9, "asymmetry": 0.06, "isotope": "2H", "quadrupole_coupling_size_MHz": 0.2, "highest_NQR_line_MHz": 0.153}, "O1": {"Vzz_1e21_V_per_m2": 12.3, "asymmetry": 0.17, "isotope": "17O", "quadrupole_coupling_size_MHz": 7.59, "highest_NQR_line_MHz": 2.26}, "O2": {"Vzz_1e21_V_per_m2": 11.6, "asymmetry": 0.23, "isotope": "17O", "quadrupole_coupling_size_MHz": 7.19, "highest_NQR_line_MHz": 2.13}, "N": {"Vzz_1e21_V_per_m2": -9.92, "asymmetry": 0.29, "Vzz_axis": "at 71° to the line to its nearest atom, an H", "isotope": "14N", "quadrupole_coupling_size_MHz": 4.9, "highest_NQR_line_MHz": 4.04}, "S": {"Vzz_1e21_V_per_m2": 3.04, "asymmetry": 0.39, "isotope": "33S", "quadrupole_coupling_size_MHz": 5.11, "highest_NQR_line_MHz": 2.62}}}, "structure": {"cell": {"a": 8.749, "b": 9.245, "c": 10.259, "alpha": 100.75, "beta": 106.9, "gamma": 116.03}, "sites": [["C", "2i", 0.0123, 0.3172, 0.0716], ["C", "2i", 0.0157, 0.8282, 0.0256], ["C", "2i", 0.0736, 0.5016, 0.8099], ["C", "2i", 0.0773, 0.7499, 0.5861], ["C", "2i", 0.1383, 0.67, 0.9227], ["C", "2i", 0.1431, 0.5934, 0.2589], ["C", "2i", 0.1701, 0.9396, 0.6157], ["C", "2i", 0.1971, 0.4758, 0.1802], ["C", "2i", 0.1984, 0.9625, 0.1184], ["C", "2i", 0.2132, 0.0548, 0.7486], ["C", "2i", 0.2187, 0.0052, 0.5119], ["C", "2i", 0.3213, 0.8052, 0.0142], ["C", "2i", 0.305, 0.232, 0.7795], ["C", "2i", 0.3106, 0.1812, 0.5408], ["C", "2i", 0.3503, 0.9509, 0.1124], ["C", "2i", 0.3533, 0.2939, 0.6751], ["H", "2i", -0.011, 0.283, 0.3402], ["H", "2i", -0.0289, 0.6744, 0.4738], ["H", "2i", 0.1033, 0.163, 0.9731], ["H", "2i", 0.1228, 0.4263, 0.8595], ["H", "2i", 0.1316, 0.5243, 0.7297], ["H", "2i", 0.1804, 0.7102, 0.6026], ["H", "2i", 0.1996, 0.6191, 0.3761], ["H", "2i", 0.1771, 0.005, 0.8302], ["H", "2i", 0.2054, 0.7178, 0.2457], ["H", "2i", 0.1838, 0.9171, 0.4071], ["H", "2i", 0.223, 0.078, 0.1936], ["H", "2i", 0.2777, 0.5402, 0.1229], ["H", "2i", 0.3247, 0.4671, 0.3869], ["H", "2i", 0.3427, 0.3215, 0.8843], ["H", "2i", 0.3502, 0.2307, 0.4604], ["H", "2i", 0.4389, 0.7972, 0.008], ["H", "2i", 0.4921, 0.0574, 0.184], ["O", "2i", 0.3944, 0.5585, 0.5964], ["O", "2i", 0.4876, 0.3958, 0.1385], ["N", "2i", 0.3141, 0.4329, 0.2826], ["S", "2i", 0.4826, 0.5187, 0.7162]], "relaxed_in": "r²SCAN+rVV10", "starting_structure": "a measured one from the Crystallography Open Database"}, "ground_state": {"method": "r²SCAN+rVV10", "program": "dft", "energy_above_hull_meV_per_atom": 171, "magnetic_order": "none"}, "notes_on_the_results": {"notes": ["By Löwdin's projections, N's p orbital along the axis of Vzz holds 1.74 electrons, and the two across it 1.24 each on average. These counts move charge from anions to cations, so they compare only between sites with like neighbours, and to about 0.03 electron. In our tests such counts followed large changes of a gradient, but not always those of about 10%.", "Where the asymmetry is near 1, Vzz's sign and axis say little.", "The remaining notes are on the crystal's structure and ground state.", "Its volume ends 9% smaller than in the measured structure from which it began. The calculation leaves out thermal and zero-point expansion."]}, "run_times": {"this_property": ["r²SCAN+rVV10 single point with electric field gradients (74 atoms, 72 k-points): 23 s on 16 vCPUs (AMD EPYC).", "r²SCAN+rVV10 single point (74 atoms, 72 k-points): 75 s on 16 vCPUs (Intel Xeon).", "Together these used 26 vCPU-minutes."]}}